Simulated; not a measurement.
{"formula": "Gd3CoAl3Ge2", "space_group": "P-62m", "property": "altermagnetism and spin splitting", "method": {"name": "r²SCAN", "program": "dft", "known_error": "Its classing of a given order agreed with a second analysis for all 137 antiferromagnets in our tests, so it is as sure as the calculated order and structure."}, "notes": ["The remaining notes are on the crystal's structure and ground state.", "r²SCAN can give a metal moments that are too large, or that the real one lacks, and can choose the wrong order."], "values": {"is_altermagnet": false, "largest_spin_moment_within_a_sphere_μB": 7.08}, "structure": {"cell": {"a": 6.959, "c": 4.207}, "sites": [["Gd", "3f", 0.4013, 0, 0], ["Co", "1a", 0, 0, 0], ["Al", "3g", 0.774, 0, 0.5], ["Ge", "2d", "1/3", "2/3", 0.5]], "relaxed_in": "r²SCAN", "starting_structure": "a calculated one from the Open Quantum Materials Database"}, "ground_state": {"method": "r²SCAN", "program": "dft", "energy_above_hull_meV_per_atom": 0, "magnetic_order": "antiferromagnetic"}, "notes_on_the_results": {"notes": ["In the calculated order, Co spins are opposed in all of the Co–Co pairs at 4.21 Å. In the calculated order, Gd spins are parallel out to 3.68 Å, and opposed in all of the Gd–Gd pairs at 4.21 Å and in none at 4.84 Å. The real crystal's pattern can be another.", "It isn't an altermagnet, since a translation takes one spin's atoms to the other's, which makes the two spins' bands the same at every k-point. None of the orders that were searched is one."]}}